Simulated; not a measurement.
{"series": "Dopants on 6.25% of the C sites of 4H-SiC (3.0×10²¹ cm⁻³)", "what_changes": "the dopant", "about": "These values are gathered from the members' own records, and the series may have further members that aren't given here. A pair of members is compared in the methods that have both. The methods disagree on it if two put it in opposite orders, each by more than any stated margin, and it's otherwise too close to tell if one is within that margin. Signs are counted likewise. A percentage is null where the mean size is within the margin. Agreement between methods doesn't show that they're right.", "quantities": [{"quantity": "free electrons for each dopant, with holes negative", "methods_and_checks": ["Plane-wave PAW calculations in VASP 6.6.1 (our patched build) of ordered supercells with the undoped lattice, on r²SCAN's structures (with rVV10 in a layered host), with no spin–orbit coupling. Our own script unfolds their bands onto the host's."], "members": [{"member": "Be", "note": "It takes the site C 2a, beside 4 Si (quasi-cubic). Another site or form lies close, and the other methods might prefer it. In HSE06, r²SCAN, TASK and LAK a band edge isn't well defined.", "HSE06": 0.0, "r²SCAN": 0.0, "TASK": 0.0, "LAK": 0.0}, {"member": "B", "note": "It takes the site C 2a, beside 4 Si (quasi-cubic). Another site or form lies close, and the other methods might prefer it. In HSE06 it has a moment. In HSE06, r²SCAN, TASK and LAK its carriers are neither clearly free nor clearly bound. In HSE06, r²SCAN, TASK and LAK a band edge isn't well defined."}, {"member": "N", "note": "It takes the site C 2a, beside 4 Si (quasi-cubic). Another site or form lies close, and the other methods might prefer it. In HSE06, r²SCAN, TASK and LAK a band edge isn't well defined.", "HSE06": 1.0, "r²SCAN": 1.0, "TASK": 1.0, "LAK": 1.0}, {"member": "O", "note": "It takes the site C 2b, beside 4 Si (hexagonal). It lowers its site's symmetry to the point group m. The dopant's neighbours lie only 2.28 Å from the next dopant's, so this structure and its levels may be peculiar to this array. Another site or form lies close, and the other methods might prefer it. In HSE06, r²SCAN, TASK and LAK a band edge isn't well defined.", "HSE06": 0.0, "r²SCAN": 0.0, "TASK": 0.0, "LAK": 0.0}, {"member": "Mg", "note": "It takes the site C 2a, beside 4 Si (quasi-cubic). It lowers its site's symmetry to the point group m. The dopant's neighbours lie only 2.20 Å from the next dopant's, so this structure and its levels may be peculiar to this array. Another site or form lies close, and the other methods might prefer it. In HSE06, r²SCAN, TASK and LAK a band edge isn't well defined.", "HSE06": 0.0, "r²SCAN": 0.0, "TASK": 0.0, "LAK": 0.0}, {"member": "Al", "note": "It takes the site C 2b, beside 4 Si (hexagonal). Another site or form lies close, and the other methods might prefer it. In HSE06 it has a moment. In HSE06, r²SCAN, TASK and LAK a band edge isn't well defined.", "HSE06": 0.0, "r²SCAN": 0.0, "TASK": 0.0, "LAK": 0.0}, {"member": "P", "note": "It takes the site C 2b, beside 4 Si (hexagonal). Another site or form lies close, and the other methods might prefer it. In HSE06, r²SCAN, TASK and LAK its carriers are neither clearly free nor clearly bound. In HSE06, r²SCAN, TASK and LAK a band edge isn't well defined."}, {"member": "S", "note": "It takes the site C 2b, beside 4 Si (hexagonal). The dopant's neighbours lie only 2.40 Å from the next dopant's, so this structure and its levels may be peculiar to this array. Another site or form lies close, and the other methods might prefer it. In HSE06, r²SCAN, TASK and LAK a band edge isn't well defined.", "HSE06": 0.0, "r²SCAN": 0.0, "TASK": 0.0, "LAK": 0.0}, {"member": "Ti", "note": "It takes the site C 2a, beside 4 Si (quasi-cubic). It lowers its site's symmetry to the point group m. The dopant's neighbours lie only 2.35 Å from the next dopant's, so this structure and its levels may be peculiar to this array. In HSE06, r²SCAN, TASK and LAK a band edge isn't well defined.", "HSE06": 0.0, "r²SCAN": 0.0, "TASK": 0.0, "LAK": 0.0}, {"member": "Mn", "note": "It takes the site C 2b, beside 4 Si (hexagonal). It lowers its site's symmetry to the point group m. Another site or form lies close, and the other methods might prefer it. In r²SCAN, TASK and LAK it has a moment. In r²SCAN, TASK and LAK a band edge isn't well defined.", "r²SCAN": 0.0, "TASK": 0.0, "LAK": 0.0}, {"member": "Ga", "note": "It takes the site C 2b, beside 4 Si (hexagonal). Another site or form lies close, and the other methods might prefer it. In HSE06 it has a moment. In HSE06, r²SCAN, TASK and LAK a band edge isn't well defined.", "HSE06": 0.0, "r²SCAN": 0.0, "TASK": 0.0, "LAK": 0.0}, {"member": "Ge", "note": "It takes the site C 2b, beside 4 Si (hexagonal). Another site or form lies close, and the other methods might prefer it. In HSE06, r²SCAN, TASK and LAK a band edge isn't well defined.", "HSE06": 0.0, "r²SCAN": 0.0, "TASK": 0.0, "LAK": 0.0}, {"member": "As", "note": "It takes the site C 2b, beside 4 Si (hexagonal). Another site or form lies close, and the other methods might prefer it. In HSE06, r²SCAN, TASK and LAK its carriers are neither clearly free nor clearly bound. In HSE06, r²SCAN, TASK and LAK a band edge isn't well defined."}, {"member": "Se", "note": "It takes the site C 2b, beside 4 Si (hexagonal). The dopant's neighbours lie only 2.36 Å from the next dopant's, so this structure and its levels may be peculiar to this array. Another site or form lies close, and the other methods might prefer it. In HSE06, r²SCAN, TASK and LAK a band edge isn't well defined.", "HSE06": 0.0, "r²SCAN": 0.0, "TASK": 0.0, "LAK": 0.0}, {"member": "Cd", "note": "It takes the site C 2b, beside 4 Si (hexagonal). The dopant's neighbours lie only 2.39 Å from the next dopant's, so this structure and its levels may be peculiar to this array. Another site or form lies close, and the other methods might prefer it. In HSE06, r²SCAN, TASK and LAK a band edge isn't well defined.", "HSE06": 0.0, "r²SCAN": 0.0, "TASK": 0.0, "LAK": 0.0}, {"member": "In", "note": "It takes the site C 2b, beside 4 Si (hexagonal). The dopant's neighbours lie only 2.35 Å from the next dopant's, so this structure and its levels may be peculiar to this array. Another site or form lies close, and the other methods might prefer it. In HSE06, r²SCAN, TASK and LAK a band edge isn't well defined.", "HSE06": 0.0, "r²SCAN": 0.0, "TASK": 0.0, "LAK": 0.0}, {"member": "Sn", "note": "It takes the site C 2b, beside 4 Si (hexagonal). The dopant's neighbours lie only 2.33 Å from the next dopant's, so this structure and its levels may be peculiar to this array. Another site or form lies close, and the other methods might prefer it. In HSE06, r²SCAN, TASK and LAK a band edge isn't well defined.", "HSE06": 0.0, "r²SCAN": 0.0, "TASK": 0.0, "LAK": 0.0}, {"member": "Sb", "note": "It takes the site C 2b, beside 4 Si (hexagonal). The dopant's neighbours lie only 2.43 Å from the next dopant's, so this structure and its levels may be peculiar to this array. Another site or form lies close, and the other methods might prefer it. In HSE06, r²SCAN, TASK and LAK it has a moment. In HSE06, r²SCAN, TASK and LAK a band edge isn't well defined.", "HSE06": 0.0, "r²SCAN": 0.0, "TASK": 0.0, "LAK": 0.0}, {"member": "Te", "note": "It takes the site C 2b, beside 4 Si (hexagonal). The dopant's neighbours lie only 2.31 Å from the next dopant's, so this structure and its levels may be peculiar to this array. Another site or form lies close, and the other methods might prefer it. In HSE06, r²SCAN, TASK and LAK a band edge isn't well defined.", "HSE06": 0.0, "r²SCAN": 0.0, "TASK": 0.0, "LAK": 0.0}, {"member": "Tl", "note": "It takes the site C 2b, beside 4 Si (hexagonal). The dopant's neighbours lie only 2.33 Å from the next dopant's, so this structure and its levels may be peculiar to this array. Another site or form lies close, and the other methods might prefer it. In HSE06, r²SCAN, TASK and LAK a band edge isn't well defined.", "HSE06": 0.0, "r²SCAN": 0.0, "TASK": 0.0, "LAK": 0.0}, {"member": "Pb", "note": "It takes the site C 2b, beside 4 Si (hexagonal). The dopant's neighbours lie only 2.30 Å from the next dopant's, so this structure and its levels may be peculiar to this array. Another site or form lies close, and the other methods might prefer it. In HSE06, r²SCAN, TASK and LAK a band edge isn't well defined.", "HSE06": 0.0, "r²SCAN": 0.0, "TASK": 0.0, "LAK": 0.0}, {"member": "Bi", "note": "It takes the site C 2b, beside 4 Si (hexagonal). The dopant's neighbours lie only 2.31 Å from the next dopant's, so this structure and its levels may be peculiar to this array. Another site or form lies close, and the other methods might prefer it. In HSE06, r²SCAN, TASK and LAK a band edge isn't well defined.", "HSE06": 0.0, "r²SCAN": 0.0, "TASK": 0.0, "LAK": 0.0}], "agreement": {"margin": 0.15, "all methods": {"on_each_member's_sign": {"agree": 1, "disagree": 0, "too_close_to_tell": 18}, "on_each_pair's_order": {"agree": 18, "disagree": 0, "too_close_to_tell": 153}}, "TASK against r²SCAN": {"on_each_member's_sign": {"agree": 1, "disagree": 0, "too_close_to_tell": 18}, "on_each_pair's_order": {"agree": 18, "disagree": 0, "too_close_to_tell": 153}, "mean_difference": 0.0, "mean_absolute_difference_as_percent_of_the_mean_size": null, "mean_absolute_difference_in_changes_between_members_as_percent_of_their_mean_size": null}, "LAK against r²SCAN": {"on_each_member's_sign": {"agree": 1, "disagree": 0, "too_close_to_tell": 18}, "on_each_pair's_order": {"agree": 18, "disagree": 0, "too_close_to_tell": 153}, "mean_difference": 0.0, "mean_absolute_difference_as_percent_of_the_mean_size": null, "mean_absolute_difference_in_changes_between_members_as_percent_of_their_mean_size": null}, "HSE06 against r²SCAN": {"on_each_member's_sign": {"agree": 1, "disagree": 0, "too_close_to_tell": 17}, "on_each_pair's_order": {"agree": 17, "disagree": 0, "too_close_to_tell": 136}, "mean_difference": 0.0, "mean_absolute_difference_as_percent_of_the_mean_size": null, "mean_absolute_difference_in_changes_between_members_as_percent_of_their_mean_size": null}}}, {"quantity": "the gap between the cell's own filled and empty bands, at the undoped lattice, in eV", "methods_and_checks": ["Plane-wave PAW calculations in VASP 6.6.1 (our patched build) of ordered supercells with the undoped lattice, on r²SCAN's structures (with rVV10 in a layered host), with no spin–orbit coupling. Our own script unfolds their bands onto the host's. It's over the k-points that were run, and counts the dopant's own bands. It's negative where they overlap, and isn't given where the carriers are clearly free or a band is partly filled."], "members": [{"member": "Be", "note": "It takes the site C 2a, beside 4 Si (quasi-cubic). Another site or form lies close, and the other methods might prefer it. In HSE06, r²SCAN, TASK and LAK a band edge isn't well defined."}, {"member": "B", "note": "It takes the site C 2a, beside 4 Si (quasi-cubic). Another site or form lies close, and the other methods might prefer it. In HSE06 it has a moment. In HSE06, r²SCAN, TASK and LAK its carriers are neither clearly free nor clearly bound. In HSE06, r²SCAN, TASK and LAK a band edge isn't well defined."}, {"member": "N", "note": "It takes the site C 2a, beside 4 Si (quasi-cubic). Another site or form lies close, and the other methods might prefer it. In HSE06, r²SCAN, TASK and LAK a band edge isn't well defined."}, {"member": "O", "note": "It takes the site C 2b, beside 4 Si (hexagonal). It lowers its site's symmetry to the point group m. The dopant's neighbours lie only 2.28 Å from the next dopant's, so this structure and its levels may be peculiar to this array. Another site or form lies close, and the other methods might prefer it. In HSE06, r²SCAN, TASK and LAK a band edge isn't well defined.", "HSE06": 1.161, "r²SCAN": 0.762, "TASK": 1.037, "LAK": 1.101}, {"member": "Mg", "note": "It takes the site C 2a, beside 4 Si (quasi-cubic). It lowers its site's symmetry to the point group m. The dopant's neighbours lie only 2.20 Å from the next dopant's, so this structure and its levels may be peculiar to this array. Another site or form lies close, and the other methods might prefer it. In HSE06, r²SCAN, TASK and LAK a band edge isn't well defined.", "HSE06": 0.497, "r²SCAN": 0.193, "TASK": 0.367, "LAK": 0.451}, {"member": "Al", "note": "It takes the site C 2b, beside 4 Si (hexagonal). Another site or form lies close, and the other methods might prefer it. In HSE06 it has a moment. In HSE06, r²SCAN, TASK and LAK a band edge isn't well defined."}, {"member": "P", "note": "It takes the site C 2b, beside 4 Si (hexagonal). Another site or form lies close, and the other methods might prefer it. In HSE06, r²SCAN, TASK and LAK its carriers are neither clearly free nor clearly bound. In HSE06, r²SCAN, TASK and LAK a band edge isn't well defined."}, {"member": "S", "note": "It takes the site C 2b, beside 4 Si (hexagonal). The dopant's neighbours lie only 2.40 Å from the next dopant's, so this structure and its levels may be peculiar to this array. Another site or form lies close, and the other methods might prefer it. In HSE06, r²SCAN, TASK and LAK a band edge isn't well defined.", "HSE06": 0.897, "r²SCAN": 0.532, "TASK": 0.811, "LAK": 0.847}, {"member": "Ti", "note": "It takes the site C 2a, beside 4 Si (quasi-cubic). It lowers its site's symmetry to the point group m. The dopant's neighbours lie only 2.35 Å from the next dopant's, so this structure and its levels may be peculiar to this array. In HSE06, r²SCAN, TASK and LAK a band edge isn't well defined.", "HSE06": 0.619, "r²SCAN": 0.15, "TASK": 0.247, "LAK": 0.27}, {"member": "Mn", "note": "It takes the site C 2b, beside 4 Si (hexagonal). It lowers its site's symmetry to the point group m. Another site or form lies close, and the other methods might prefer it. In r²SCAN, TASK and LAK it has a moment. In r²SCAN, TASK and LAK a band edge isn't well defined.", "r²SCAN": 0.252, "TASK": 0.192, "LAK": 0.377}, {"member": "Ga", "note": "It takes the site C 2b, beside 4 Si (hexagonal). Another site or form lies close, and the other methods might prefer it. In HSE06 it has a moment. In HSE06, r²SCAN, TASK and LAK a band edge isn't well defined."}, {"member": "Ge", "note": "It takes the site C 2b, beside 4 Si (hexagonal). Another site or form lies close, and the other methods might prefer it. In HSE06, r²SCAN, TASK and LAK a band edge isn't well defined.", "HSE06": 1.085, "r²SCAN": 0.618, "TASK": 0.8, "LAK": 0.834}, {"member": "As", "note": "It takes the site C 2b, beside 4 Si (hexagonal). Another site or form lies close, and the other methods might prefer it. In HSE06, r²SCAN, TASK and LAK its carriers are neither clearly free nor clearly bound. In HSE06, r²SCAN, TASK and LAK a band edge isn't well defined."}, {"member": "Se", "note": "It takes the site C 2b, beside 4 Si (hexagonal). The dopant's neighbours lie only 2.36 Å from the next dopant's, so this structure and its levels may be peculiar to this array. Another site or form lies close, and the other methods might prefer it. In HSE06, r²SCAN, TASK and LAK a band edge isn't well defined.", "HSE06": 0.901, "r²SCAN": 0.525, "TASK": 0.796, "LAK": 0.814}, {"member": "Cd", "note": "It takes the site C 2b, beside 4 Si (hexagonal). The dopant's neighbours lie only 2.39 Å from the next dopant's, so this structure and its levels may be peculiar to this array. Another site or form lies close, and the other methods might prefer it. In HSE06, r²SCAN, TASK and LAK a band edge isn't well defined.", "HSE06": 0.381, "r²SCAN": 0.078, "TASK": 0.159, "LAK": 0.176}, {"member": "In", "note": "It takes the site C 2b, beside 4 Si (hexagonal). The dopant's neighbours lie only 2.35 Å from the next dopant's, so this structure and its levels may be peculiar to this array. Another site or form lies close, and the other methods might prefer it. In HSE06, r²SCAN, TASK and LAK a band edge isn't well defined."}, {"member": "Sn", "note": "It takes the site C 2b, beside 4 Si (hexagonal). The dopant's neighbours lie only 2.33 Å from the next dopant's, so this structure and its levels may be peculiar to this array. Another site or form lies close, and the other methods might prefer it. In HSE06, r²SCAN, TASK and LAK a band edge isn't well defined.", "HSE06": -0.84, "r²SCAN": -0.687, "TASK": -0.747, "LAK": -0.709}, {"member": "Sb", "note": "It takes the site C 2b, beside 4 Si (hexagonal). The dopant's neighbours lie only 2.43 Å from the next dopant's, so this structure and its levels may be peculiar to this array. Another site or form lies close, and the other methods might prefer it. In HSE06, r²SCAN, TASK and LAK it has a moment. In HSE06, r²SCAN, TASK and LAK a band edge isn't well defined."}, {"member": "Te", "note": "It takes the site C 2b, beside 4 Si (hexagonal). The dopant's neighbours lie only 2.31 Å from the next dopant's, so this structure and its levels may be peculiar to this array. Another site or form lies close, and the other methods might prefer it. In HSE06, r²SCAN, TASK and LAK a band edge isn't well defined.", "HSE06": 0.894, "r²SCAN": 0.505, "TASK": 0.754, "LAK": 0.736}, {"member": "Tl", "note": "It takes the site C 2b, beside 4 Si (hexagonal). The dopant's neighbours lie only 2.33 Å from the next dopant's, so this structure and its levels may be peculiar to this array. Another site or form lies close, and the other methods might prefer it. In HSE06, r²SCAN, TASK and LAK a band edge isn't well defined."}, {"member": "Pb", "note": "It takes the site C 2b, beside 4 Si (hexagonal). The dopant's neighbours lie only 2.30 Å from the next dopant's, so this structure and its levels may be peculiar to this array. Another site or form lies close, and the other methods might prefer it. In HSE06, r²SCAN, TASK and LAK a band edge isn't well defined.", "HSE06": -0.803, "r²SCAN": -0.603, "TASK": -0.777, "LAK": -0.715}, {"member": "Bi", "note": "It takes the site C 2b, beside 4 Si (hexagonal). The dopant's neighbours lie only 2.31 Å from the next dopant's, so this structure and its levels may be peculiar to this array. Another site or form lies close, and the other methods might prefer it. In HSE06, r²SCAN, TASK and LAK a band edge isn't well defined."}], "agreement": {"margin": 0.01, "all methods": {"on_each_member's_sign": {"agree": 11, "disagree": 0}, "on_each_pair's_order": {"agree": 46, "disagree": 5, "too_close_to_tell": 4}}, "TASK against r²SCAN": {"on_each_member's_sign": {"agree": 11, "disagree": 0}, "on_each_pair's_order": {"agree": 49, "disagree": 4, "too_close_to_tell": 2}, "mean_difference": 0.119, "mean_absolute_difference_as_percent_of_the_mean_size": 38.8, "mean_absolute_difference_in_changes_between_members_as_percent_of_their_mean_size": 34.5}, "LAK against r²SCAN": {"on_each_member's_sign": {"agree": 11, "disagree": 0}, "on_each_pair's_order": {"agree": 51, "disagree": 2, "too_close_to_tell": 2}, "mean_difference": 0.169, "mean_absolute_difference_as_percent_of_the_mean_size": 43.3, "mean_absolute_difference_in_changes_between_members_as_percent_of_their_mean_size": 31.3}, "HSE06 against r²SCAN": {"on_each_member's_sign": {"agree": 10, "disagree": 0}, "on_each_pair's_order": {"agree": 41, "disagree": 1, "too_close_to_tell": 3}, "mean_difference": 0.272, "mean_absolute_difference_as_percent_of_the_mean_size": 73.6, "mean_absolute_difference_in_changes_between_members_as_percent_of_their_mean_size": 43.9}}}, {"quantity": "the lattice's mean linear strain over the dopants' density, in Å³", "methods_and_checks": ["r²SCAN in VASP 6.6.1 (our patched build): the stress of an ordered supercell, relaxed at the undoped lattice, over the host's stiffness. Against measured lattices, for 17 dopants in Si, Ge, diamond, GaAs, GaSb and two oxides, the median error in the strain over the dopants' density was 0.25 Å³, or 9%, with every sign right, which passed our check. In those oxides, Nb's in SrTiO₃ was 1% too large, and Sn's in In₂O₃ 37% too small. It has no layered host."], "members": [{"member": "Be", "note": "It takes the site C 2a, beside 4 Si (quasi-cubic). Another site or form lies close, and the other methods might prefer it. In HSE06, r²SCAN, TASK and LAK a band edge isn't well defined.", "r²SCAN": 3.04}, {"member": "B", "note": "It takes the site C 2a, beside 4 Si (quasi-cubic). Another site or form lies close, and the other methods might prefer it. In HSE06 it has a moment. In HSE06, r²SCAN, TASK and LAK its carriers are neither clearly free nor clearly bound. In HSE06, r²SCAN, TASK and LAK a band edge isn't well defined.", "r²SCAN": 1.56}, {"member": "N", "note": "It takes the site C 2a, beside 4 Si (quasi-cubic). Another site or form lies close, and the other methods might prefer it. In HSE06, r²SCAN, TASK and LAK a band edge isn't well defined.", "r²SCAN": -0.58}, {"member": "O", "note": "It takes the site C 2b, beside 4 Si (hexagonal). It lowers its site's symmetry to the point group m. The dopant's neighbours lie only 2.28 Å from the next dopant's, so this structure and its levels may be peculiar to this array. Another site or form lies close, and the other methods might prefer it. In HSE06, r²SCAN, TASK and LAK a band edge isn't well defined.", "r²SCAN": 1.27}, {"member": "Mg", "note": "It takes the site C 2a, beside 4 Si (quasi-cubic). It lowers its site's symmetry to the point group m. The dopant's neighbours lie only 2.20 Å from the next dopant's, so this structure and its levels may be peculiar to this array. Another site or form lies close, and the other methods might prefer it. In HSE06, r²SCAN, TASK and LAK a band edge isn't well defined.", "r²SCAN": 4.53}, {"member": "Al", "note": "It takes the site C 2b, beside 4 Si (hexagonal). Another site or form lies close, and the other methods might prefer it. In HSE06 it has a moment. In HSE06, r²SCAN, TASK and LAK a band edge isn't well defined.", "r²SCAN": 6.2}, {"member": "P", "note": "It takes the site C 2b, beside 4 Si (hexagonal). Another site or form lies close, and the other methods might prefer it. In HSE06, r²SCAN, TASK and LAK its carriers are neither clearly free nor clearly bound. In HSE06, r²SCAN, TASK and LAK a band edge isn't well defined.", "r²SCAN": 4.14}, {"member": "S", "note": "It takes the site C 2b, beside 4 Si (hexagonal). The dopant's neighbours lie only 2.40 Å from the next dopant's, so this structure and its levels may be peculiar to this array. Another site or form lies close, and the other methods might prefer it. In HSE06, r²SCAN, TASK and LAK a band edge isn't well defined.", "r²SCAN": 3.68}, {"member": "Ti", "note": "It takes the site C 2a, beside 4 Si (quasi-cubic). It lowers its site's symmetry to the point group m. The dopant's neighbours lie only 2.35 Å from the next dopant's, so this structure and its levels may be peculiar to this array. In HSE06, r²SCAN, TASK and LAK a band edge isn't well defined.", "r²SCAN": 4.53}, {"member": "Mn", "note": "It takes the site C 2b, beside 4 Si (hexagonal). It lowers its site's symmetry to the point group m. Another site or form lies close, and the other methods might prefer it. In r²SCAN, TASK and LAK it has a moment. In r²SCAN, TASK and LAK a band edge isn't well defined.", "r²SCAN": 2.5}, {"member": "Ga", "note": "It takes the site C 2b, beside 4 Si (hexagonal). Another site or form lies close, and the other methods might prefer it. In HSE06 it has a moment. In HSE06, r²SCAN, TASK and LAK a band edge isn't well defined.", "r²SCAN": 5.65}, {"member": "Ge", "note": "It takes the site C 2b, beside 4 Si (hexagonal). Another site or form lies close, and the other methods might prefer it. In HSE06, r²SCAN, TASK and LAK a band edge isn't well defined.", "r²SCAN": 5.92}, {"member": "As", "note": "It takes the site C 2b, beside 4 Si (hexagonal). Another site or form lies close, and the other methods might prefer it. In HSE06, r²SCAN, TASK and LAK its carriers are neither clearly free nor clearly bound. In HSE06, r²SCAN, TASK and LAK a band edge isn't well defined.", "r²SCAN": 5.25}, {"member": "Se", "note": "It takes the site C 2b, beside 4 Si (hexagonal). The dopant's neighbours lie only 2.36 Å from the next dopant's, so this structure and its levels may be peculiar to this array. Another site or form lies close, and the other methods might prefer it. In HSE06, r²SCAN, TASK and LAK a band edge isn't well defined.", "r²SCAN": 4.99}, {"member": "Cd", "note": "It takes the site C 2b, beside 4 Si (hexagonal). The dopant's neighbours lie only 2.39 Å from the next dopant's, so this structure and its levels may be peculiar to this array. Another site or form lies close, and the other methods might prefer it. In HSE06, r²SCAN, TASK and LAK a band edge isn't well defined.", "r²SCAN": 6.49}, {"member": "In", "note": "It takes the site C 2b, beside 4 Si (hexagonal). The dopant's neighbours lie only 2.35 Å from the next dopant's, so this structure and its levels may be peculiar to this array. Another site or form lies close, and the other methods might prefer it. In HSE06, r²SCAN, TASK and LAK a band edge isn't well defined.", "r²SCAN": 7.19}, {"member": "Sn", "note": "It takes the site C 2b, beside 4 Si (hexagonal). The dopant's neighbours lie only 2.33 Å from the next dopant's, so this structure and its levels may be peculiar to this array. Another site or form lies close, and the other methods might prefer it. In HSE06, r²SCAN, TASK and LAK a band edge isn't well defined.", "r²SCAN": 7.52}, {"member": "Sb", "note": "It takes the site C 2b, beside 4 Si (hexagonal). The dopant's neighbours lie only 2.43 Å from the next dopant's, so this structure and its levels may be peculiar to this array. Another site or form lies close, and the other methods might prefer it. In HSE06, r²SCAN, TASK and LAK it has a moment. In HSE06, r²SCAN, TASK and LAK a band edge isn't well defined.", "r²SCAN": 7.98}, {"member": "Te", "note": "It takes the site C 2b, beside 4 Si (hexagonal). The dopant's neighbours lie only 2.31 Å from the next dopant's, so this structure and its levels may be peculiar to this array. Another site or form lies close, and the other methods might prefer it. In HSE06, r²SCAN, TASK and LAK a band edge isn't well defined.", "r²SCAN": 7.55}, {"member": "Tl", "note": "It takes the site C 2b, beside 4 Si (hexagonal). The dopant's neighbours lie only 2.33 Å from the next dopant's, so this structure and its levels may be peculiar to this array. Another site or form lies close, and the other methods might prefer it. In HSE06, r²SCAN, TASK and LAK a band edge isn't well defined.", "r²SCAN": 7.43}, {"member": "Pb", "note": "It takes the site C 2b, beside 4 Si (hexagonal). The dopant's neighbours lie only 2.30 Å from the next dopant's, so this structure and its levels may be peculiar to this array. Another site or form lies close, and the other methods might prefer it. In HSE06, r²SCAN, TASK and LAK a band edge isn't well defined.", "r²SCAN": 8.04}, {"member": "Bi", "note": "It takes the site C 2b, beside 4 Si (hexagonal). The dopant's neighbours lie only 2.31 Å from the next dopant's, so this structure and its levels may be peculiar to this array. Another site or form lies close, and the other methods might prefer it. In HSE06, r²SCAN, TASK and LAK a band edge isn't well defined.", "r²SCAN": 8.48}]}]}